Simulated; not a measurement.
{"step": "Si• + H₂ → Si–H + H", "site": "a dangling bond on Si, backed by three Si (a model of the Pb1 centre)", "place": "1.0 Å into the Si from interface 1, Si(001) under SiO₂", "stack": "SiO₂ on Si(001) (model 3)", "series": ["the step X• + H₂ → X–H + H (X is the site's own atom), at the dangling bonds in a stack of SiO₂ on Si(001) (model 3)", "X• + H₂ → X–H + H (X is the site's own atom), at the dangling bond that H109 leaves in a stack of SiO₂ on Si(001) (model 3), and in stacks of the same bonding, by the channel's share of Ge"], "model": "The clean cell has 208 atoms and is 10.9 × 10.9 Å in the plane. It repeats 18 Å of Si and 12 Å of amorphous SiO₂, with no vacuum. In the plane the Si has r²SCAN's lattice constant (a = 5.444 Å). The film is one small, fully bonded network of about 2.2 g/cm³, which stands in for the glass. The channel's atoms with one, two and three bonds to O number 2, 5 and 2 at interface 1, and 2, 5 and 0 at interface 2. The cell is one of 48 networks that were annealed by switching bonds under a model of springs, with six H atoms on chosen sorts of site. The learned potential PET-MAD relaxed the lowest, and r²SCAN chose among eight for a low energy, a clean gap, a small field in the channel and a usual density. The cell was aged until 47 anneals and pushes with PET-MAD proposed nothing that r²SCAN put 0.01 eV lower. r²SCAN then relaxed its atoms and its period. A real interface has many local structures, and this is only one. The disorder of so small a cell leaves a built-in field of about 0.5 V/nm in the film, in HSE06, which shifts its levels with depth.", "method": "Plane-wave PAW DFT in our DFT code, with waves that fade out about a cutoff of 510 eV and end at 561, the one k-point (¼, ¼, ¼) and 0.01 eV of Gaussian smearing. A model of springs sketched routes for this step, with its possible partners and the sides from which they meet. A learned potential followed those, and proposed 2 routes. The meta-GGA r²SCAN took a single point at each one's top, and relaxed the ends of each, with all atoms free in a fixed lattice. It ran a climbing-image nudged elastic band of five inner images on 1 of them. The screened hybrid HSE06 then relaxed that route's ends and band again. The values in the double range-separated hybrid HISS and the long-range corrected hybrid LC-ωPBE are single points on HSE06's structures. The values in r²SCAN+rVV10 and the GGA RPBE are single points on r²SCAN's structures. The periodic images of each stage's fitted dipole are removed by this study's own model of layered dielectrics. Every functional's start, top and end were solved with a search for lower electronic states. This is one step at one site of one model, and another mechanism can be lower. The energies have no vibrations, tunnelling or temperature.", "known_errors": "Against 10 measured activation energies of H₂'s reaction with dangling bonds and of the H's loss, with zero-point terms, HSE06 was 0.35 eV off on average (16% of their size). That missed our marks, but beat predicting no change between like cases. The others' mean misses were: HISS 0.36 eV (17%), r²SCAN 0.39 eV (18%). At the Si and Ge of a channel, its barriers counted from H₂ in the gas were on average 0.33 eV too low (21%), and its energies to free an H atom 0.48 eV too high (18%). Some of the measured barriers count from H₂ dissolved in the oxide, which could move that first error by 0.1 eV (6%) either way. Those are all in Si, SiGe, SiC or SiO₂, and no other material's, passivant's or step's energy was checked. In 162 cases drawn at random, a wider search from another seed found a top over 0.1 eV lower in r²SCAN for 11, by up to 1.05 eV (65% of its barrier). In 124 cases, VASP's r²SCAN barrier on the same structures differed by 0.01 eV on average (0.9%). A site alone was relaxed once from the clean stack's structure, with no search for lower forms. ", "conventions": "The reaction energy is the end's less the start's. Each is this route's own local minimum, with the reactants or the products side by side, and their lowest form can lie well under it. Atoms keep their numbers in the clean stack, but for added ones and the site's own H, which follow those, and z runs across the layers. Each near atom is given in one periodic image, so a bond may cross the cell's edge. An IAO charge is an atom's charge in our DFT code's intrinsic atomic orbitals.", "bonds_in_HSE06": {"broken": ["H209–H210"], "formed": ["Si102–H209"]}, "barrier_eV": {"HSE06": 1.22, "HISS": 1.2, "LC-ωPBE": 1.19, "r²SCAN": 1.23, "r²SCAN+rVV10": 1.22, "RPBE": 1.33}, "reverse_barrier_eV": {"HSE06": 0.15, "HISS": 0.16, "LC-ωPBE": 0.19, "r²SCAN": 0.08, "r²SCAN+rVV10": 0.08, "RPBE": 0.17}, "reaction_energy_eV": {"HSE06": 1.07, "HISS": 1.04, "LC-ωPBE": 1.0, "r²SCAN": 1.15, "r²SCAN+rVV10": 1.14, "RPBE": 1.15}, "eV over the neutral dangling bond alone and H₂ in the gas": {"start": {"HSE06": 0.17, "HISS": 0.12, "LC-ωPBE": 0.14, "r²SCAN": 0.12, "r²SCAN+rVV10": 0.02, "RPBE": 0.41}, "top": {"HSE06": 1.39, "HISS": 1.32, "LC-ωPBE": 1.33, "r²SCAN": 1.34, "r²SCAN+rVV10": 1.24, "RPBE": 1.74}, "end": {"HSE06": 1.24, "HISS": 1.16, "LC-ωPBE": 1.14, "r²SCAN": 1.27, "r²SCAN+rVV10": 1.17, "RPBE": 1.57}}, "eV over the neutral passivated site alone and a free H atom": {"start": {"HSE06": -1.05, "HISS": -1.02, "LC-ωPBE": -0.97, "r²SCAN": -1.23, "r²SCAN+rVV10": -1.3, "RPBE": -1.05}, "top": {"HSE06": 0.17, "HISS": 0.17, "LC-ωPBE": 0.22, "r²SCAN": -0.01, "r²SCAN+rVV10": -0.08, "RPBE": 0.28}, "end": {"HSE06": 0.02, "HISS": 0.02, "LC-ωPBE": 0.03, "r²SCAN": -0.08, "r²SCAN+rVV10": -0.16, "RPBE": 0.1}}, "reaction_energy_between_the_separated_parts_eV": {"HSE06": 1.22, "HISS": 1.15, "LC-ωPBE": 1.11, "r²SCAN": 1.35, "r²SCAN+rVV10": 1.32, "RPBE": 1.46}, "agreement_of_the_functionals": {"spread_of_the_barrier": "0.14 eV, or 11% of HSE06's barrier", "all_give_the_reaction_energy_one_sign": true}, "paths": {"HSE06": {"distance_along_it_angstrom": [0.0, 1.29, 2.87, 3.51, 4.62, 5.77, 8.09], "uncorrected_energy_eV": [0.0, 0.08, 0.11, 0.12, 1.22, 1.13, 1.07], "lengths_angstrom": {"Si102–H209": [2.92, 2.64, 2.71, 2.55, 1.51, 1.47, 1.47], "H209–H210": [0.74, 0.74, 0.75, 0.75, 1.56, 2.68, 5.01]}}, "r²SCAN": {"distance_along_it_angstrom": [0.0, 1.34, 2.81, 3.86, 4.77, 6.59, 8.35], "uncorrected_energy_eV": [0.0, 0.09, 0.12, 0.2, 1.23, 1.17, 1.15], "lengths_angstrom": {"Si102–H209": [2.92, 2.64, 2.69, 2.33, 1.49, 1.47, 1.47], "H209–H210": [0.74, 0.74, 0.74, 0.75, 1.78, 3.62, 5.32]}}}, "hydrogen's_vibrations_in_r²SCAN": {"moving_atoms_with_all_others_held": ["H209", "H210"], "harmonic_modes_per_cm": {"start": [224, 311, 357, 372, 451, 4407], "top": ["326i", 241, 504, 628, 670, 2035], "end": [82, 124, 226, 604, 666, 2250], "H₂ in the gas": [4437]}, "zero_point_energy_to_add_eV": {"barrier": {"H": -0.127, "D": -0.09}, "top_over_H₂_in_the_gas": {"H": -0.02, "D": -0.02}, "reverse_barrier": {"H": 0.008, "D": 0.006}, "reaction_energy": {"H": -0.134, "D": -0.095}}}, "rates": {"about": "Estimates as (kT/h) exp(−barrier/kT), with any zero-point term above, and with no entropy or tunnelling. They are for atoms that already lie as at that end, so the supply of a reactant isn't in them. A barrier under 0.15 eV has none, nor has a path with no top between its ends, or an end that is held or that lies over a dip. The isotope ratio is from the harmonic partition functions of the modes above. An error of 0.1 eV is a factor of 18 at 125 °C, and of 6 at 400 °C.", "forward at 125 °C": {"log10_per_second": {"HSE06": -0.9, "HISS": -0.7, "LC-ωPBE": -0.5, "r²SCAN": -1.0, "r²SCAN+rVV10": -0.9, "RPBE": -2.3}, "spread_in_decades": 1.8, "rate_over_that_with_D_for_every_moving_H": 4.3}, "forward at 400 °C": {"log10_per_second": {"HSE06": 5.0, "HISS": 5.1, "LC-ωPBE": 5.2, "r²SCAN": 4.9, "r²SCAN+rVV10": 5.0, "RPBE": 4.1}, "spread_in_decades": 1.1, "rate_over_that_with_D_for_every_moving_H": 2.7}, "reverse at 125 °C": {"log10_per_second": {"HSE06": 10.9, "HISS": 10.8, "LC-ωPBE": 10.4, "RPBE": 10.7}, "spread_in_decades": 0.5, "rate_over_that_with_D_for_every_moving_H": 1.5}, "reverse at 400 °C": {"log10_per_second": {"HSE06": 12.0, "HISS": 11.9, "LC-ωPBE": 11.7, "RPBE": 11.8}, "spread_in_decades": 0.3, "rate_over_that_with_D_for_every_moving_H": 1.5}}, "electrons_in_HSE06": {"gap of Si, eV": 1.13, "start": {"iao_charges": {"H209": 0.0, "H210": 0.01, "Si102": -0.11}, "hirshfeld_spins": {"Si102": 0.56}, "localised orbitals over the valence edge of Si": [{"eV": -0.12, "spin": "up", "filling": 1.0, "largest_shares": {"Si102": 0.3, "Si91": 0.05, "Si94": 0.05, "Si81": 0.05}}]}, "top": {"iao_charges": {"H209": -0.07, "H210": 0.0, "Si102": 0.0}, "hirshfeld_spins": {"H210": 0.68}}, "end": {"iao_charges": {"H209": -0.06, "H210": 0.01, "Si102": 0.0}, "hirshfeld_spins": {"H210": 0.87}, "localised orbitals over the valence edge of Si": [{"eV": -3.11, "spin": "up", "filling": 1.0, "largest_shares": {"H210": 0.8}}]}}, "ends_in_HSE06": {"start": [{"atom": "H209", "bonds_angstrom": {"H210": 0.744}}, {"atom": "H210", "bonds_angstrom": {"H209": 0.744}}, {"atom": "Si102", "bonds_angstrom": {"Si91": 2.316, "Si94": 2.317, "Si97": 2.339}, "bond_angles_degrees": [109.2, 109.5, 113.7]}], "end": [{"atom": "H209", "bonds_angstrom": {"Si102": 1.473}}, {"atom": "H210", "bonds_angstrom": {}}, {"atom": "Si102", "bonds_angstrom": {"H209": 1.473, "Si91": 2.331, "Si97": 2.335, "Si94": 2.343}, "bond_angles_degrees": [100.9, 108.7, 109.7, 110.8, 112.9, 113.3]}]}, "near_atoms_in_HSE06_angstrom": {"start": {"H210": [2.35, 0.46, -0.87], "H209": [1.63, 0.48, -0.69], "O177": [1.64, -1.52, 1.15], "O152": [-2.29, 0.36, -0.89], "O191": [-0.31, 2.35, -0.86], "Si125": [-1.88, 1.93, -0.66], "Si102": [0.15, -0.36, -3.07], "O166": [2.58, 0.84, 1.82], "O197": [1.27, -2.68, -1.12], "Si124": [2.81, -0.77, 1.95], "Si97": [1.75, -1.96, -2.49], "Si131": [0.71, 3.62, -0.85], "O190": [2.06, 3.22, -1.61], "O193": [-2.9, 0.51, 2.88], "O108": [3.27, -1.38, -2.53], "O114": [2.69, -1.33, 3.45], "Si91": [1.2, 1.38, -4.2], "O157": [4.25, -1.11, 1.28], "Si94": [-1.55, -1.36, -4.27], "Si99": [2.79, 2.54, -2.91], "O208": [4.02, 1.59, -2.37], "O147": [2.42, 2.66, 3.75], "H115": [3.11, -0.86, 4.18], "O107": [1.99, -3.16, -3.56], "O182": [-2.64, -1.5, 4.66], "Si98": [5.21, 0.6, -2.92], "Si81": [2.54, 0.02, -5.54], "O194": [-1.15, 1.77, 5.78]}, "top, those over 0.1 Å from the start": {"H210": [0.0, 0.0, 0.0], "H209": [-0.14, -0.03, -1.56], "O177": [1.71, -1.51, 1.03], "O152": [-2.38, 0.44, -0.9], "Si102": [0.22, -0.39, -2.98], "O166": [2.61, 0.88, 1.73], "O197": [1.31, -2.77, -1.17], "O114": [2.6, -1.25, 3.4], "H115": [3.03, -0.81, 4.14]}, "end, those over 0.1 Å from the start": {"H210": [0.0, 0.2, 3.36], "H209": [-0.19, 0.01, -1.64], "O177": [1.67, -1.44, 0.97], "Si102": [0.22, -0.39, -3.0], "O166": [2.6, 0.91, 1.69], "O197": [1.29, -2.78, -1.19], "Si124": [2.8, -0.71, 1.84], "O114": [2.58, -1.25, 3.34], "H115": [3.0, -0.81, 4.08]}}, "run_times": ["r²SCAN relaxation in our DFT code (208 atoms): 37 s on 16 vCPUs (AMD EPYC).", "r²SCAN single point with a search for lower states in our DFT code, 5 runs (207 to 209 atoms): 67 to 123 s each on 16 vCPUs (AMD EPYC).", "sketches of the reaction's routes from a model of springs: 3 s on 2 vCPUs (AMD EPYC).", "searches for saddles and their ends with a learned potential, and not DFT (209 atoms): 73 s on one shared H100.", "r²SCAN single point in our DFT code, 2 runs (209 atoms): 38 s each on 16 vCPUs (AMD EPYC).", "r²SCAN relaxation of a reaction's end in our DFT code, 5 runs (207 to 209 atoms): 75 to 139 s each on 16 vCPUs (AMD EPYC).", "r²SCAN elastic band in our DFT code (209 atoms): 1,096 s on 16 vCPUs (AMD EPYC).", "HSE06 relaxation in our DFT code (208 atoms): 17 s on one H200.", "HSE06 single point with a search for lower states in our DFT code, 5 runs (207 to 209 atoms): 25 to 35 s each on one H200.", "HSE06 relaxation of a reaction's end in our DFT code, 3 runs (207 to 209 atoms): 20 to 27 s each on one H200.", "HSE06 elastic band in our DFT code (209 atoms): 135 s on one H200.", "HISS single point with a search for lower states in our DFT code, 3 runs (208 to 209 atoms): 39 to 50 s each on one H200.", "HISS single point with a search for lower states in our DFT code, 2 runs (207 to 209 atoms): 43 to 50 s each on one H100.", "RPBE single point with a search for lower states in our DFT code, 5 runs (207 to 209 atoms): 53 to 73 s each on 16 vCPUs (AMD EPYC).", "r²SCAN+rVV10 single point with a search for lower states in our DFT code, 5 runs (207 to 209 atoms): 80 to 179 s each on 16 vCPUs (AMD EPYC).", "LC-ωPBE single point with a search for lower states in our DFT code, 4 runs (207 to 209 atoms): 54 to 62 s each on one H200.", "LC-ωPBE single point with a search for lower states in our DFT code (209 atoms): 58 s on one H100.", "r²SCAN displacements of hydrogen in our DFT code, 3 runs (209 atoms): 262 to 629 s each on 16 vCPUs (AMD EPYC)."]}